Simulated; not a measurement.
{"formula": "LaAuAl3", "space_group": "I4mm", "property": "surface energy and work function", "of": {"face": "(0 0 1)", "terminations": ["La, with Al at 0.99 Å beneath it as cut", "Au, with 2 Al at 1.33 Å beneath it as cut"]}, "method": {"name": "r²SCAN on a slab", "program": "dft", "known_error": "In our r²SCAN tests, work functions were 0.2 eV too low on average and up to 0.7 (37 faces of 16 crystals), and five elements' mean surface energies within 21% of measurement; compounds' are untested."}, "notes": ["The surface stress is rough: in our test on one face of a metal, it went from 0.8 to 1.9 N/m with the mesh and the thickness.", "The cut breaks 21.0 La–Al (3.60 Å), 21.0 La–Au (3.44 Å) and 5.2 Au–Al (2.51 Å) bonds per nm², for the two new faces together.", "The slab's two sides differ, so its energy and stress are their means, and any pair of numbers is in the order of the terminations.", "The slab is bare and stoichiometric. A learned potential (PET-OMat) chose its cut and starting positions, from which r²SCAN relaxed it, with its middle held. A reconstruction may have been missed, and no other thickness was tried.", "The values leave out spin–orbit coupling."], "structure": {"cell": {"a": 4.367, "c": 10.931}, "sites": [["La", "2a", 0, 0, 0], ["Au", "2a", 0, 0, 0.3607], ["Al", "2a", 0, 0, 0.5903], ["Al", "4b", 0, 0.5, 0.2386]], "relaxed_in": "r²SCAN", "starting_structure": "a calculated one from the Materials Project", "slab": {"atoms": 15, "thickness_A": 16.4, "surface_cell": {"a": 4.37, "b": 4.37, "gamma": 90.0}}}, "values": {"mean_surface_energy_J_per_m2": 1.47, "work_function_eV": [2.76, 4.66], "mean_tensile_surface_stress_averaged_over_directions_N_per_m": 0.2, "outer_atoms_move_out_from_slab_middle_A": [{"La": -0.22}, {"Au": -0.1}]}, "ground_state": {"method": "r²SCAN", "program": "dft", "energy_above_hull_meV_per_atom": 0, "magnetic_order": "none"}, "notes_on_the_results": {"notes": ["Another cut of this face gives 1.63 J/m², as the mean of its two sides."]}, "run_times": {"this_property": ["The learned potential PET-OMat, first guess at the structure, which DFT may not use (5 atoms): 11 s on 4 vCPUs (AMD EPYC).", "The learned potential PET-OMat, screening and relaxations of candidate slabs, 3 runs (at most 112 atoms): from 36 s (1 face) to 2.5 min (12 faces) on 16 vCPUs (AMD EPYC), summing to 4.0 min.", "r²SCAN relaxation in a fixed cell, 5 runs (cell with vacuum, 4 steps): from 14 s (15 atoms, 81 k-points) to 95 s (40 atoms, 30 k-points) on 16 vCPUs (AMD EPYC), summing to 4.6 min.", "r²SCAN single point, 6 runs: from 21 s (10 atoms, 972 k-points) to 1.7 min (40 atoms, 63 k-points, cell with vacuum) on 16 vCPUs (AMD EPYC), summing to 4.8 min.", "r²SCAN single point, 4 runs: from 40 s (15 atoms, 169 k-points, cell with vacuum) to 74 s (5 atoms, 2,025 k-points) on 4 vCPUs (AMD EPYC), summing to 3.7 min.", "Together these used 3.8 vCPU-hours.", "These runs were for 5 cuts of its faces together."]}}